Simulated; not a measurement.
{"formula": "K2SiF6", "space_group": "Fm-3m", "property": "effective masses", "method": {"name": "r²SCAN without spin–orbit coupling or phonons, as the bare bands' conductivity masses, averaged over each edge's carriers at 300 K", "program": "The DFT code and BoltzTraP2 26.3.1", "known_error": "We have no test on bands as narrow as its holes', whose masses depend strongly on the functional, and whose real carriers often hop as small polarons, while in our tests the electrons' masses of 12 semiconductors were 8% off HSE06's."}, "notes": ["The distance to the next band is the least at one k-point, among the states within 0.1 eV of the edge.", "The remaining notes are on the crystal's structure and ground state.", "The gap of a halide in r²SCAN is typically 25 to 35% too narrow, by our tests."], "structure": {"cell": {"a": 8.041}, "sites": [["K", "8c", 0.25, 0.25, 0.25], ["Si", "4a", 0, 0, 0], ["F", "24e", 0.2109, 0, 0]], "relaxed_in": "r²SCAN", "starting_structure": "a measured one from the Crystallography Open Database"}, "values": {"electron_mass_mₑ": 0.57, "electron_density_of_states_mass_mₑ": 0.57, "effective_density_of_conduction_states_at_300_K_per_cm3": 1.1e+19, "conduction_bottom_at": "Γ", "distance_to_the_next_conduction_band_eV": 2.58, "hole_mass_mₑ": 9.7, "hole_density_of_states_mass_mₑ": 25, "effective_density_of_valence_states_at_300_K_per_cm3": 3.1e+21, "valence_top_at": "Γ", "distance_to_the_next_valence_band_eV": 0.0}, "ground_state": {"method": "r²SCAN", "program": "dft", "energy_above_hull_meV_per_atom": 0, "magnetic_order": "none"}, "notes_on_the_results": {"notes": ["Three bands meet at the valence top."]}, "run_times": {"this_property": ["r²SCAN single point with band energies, 3 runs (9 atoms, 4×4×4 k-mesh): from 4 s (bands at 22 k-points) to 8 s (bands at 112 k-points) on 4 vCPUs (AMD EPYC), summing to 19 s.", "r²SCAN single point with band energies, 2 runs (9 atoms, 4×4×4 k-mesh, bands at 320 k-points): 7 to 8 s each on 16 vCPUs (AMD EPYC).", "BoltzTraP2, band interpolation and Boltzmann transport (9 atoms, 4 bands, 145 irreducible k-points): 8 s on 4 vCPUs (Intel Xeon).", "Together these used 5.8 vCPU-minutes."]}}